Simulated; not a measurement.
{"formula": "PbC12N4H10Br2", "space_group": "P-1", "property": "point defect", "of": {"defect": "Pb vacancy"}, "method": {"name": "r²SCAN+rVV10 supercell at one k-point, searched from several starting structures in PBEsol, corrected for its size, and set against HSE06's band edges", "program": "VASP 6.6.1, with our DFT code for the band edges and the permittivity, and pydefect 0.10.1 for the correction"}, "notes": ["Charges from +2 to −2 were calculated, in a supercell of 87 atoms whose images lie 10.3 Å apart. There, at one mean-value k-point, away from Γ, VASP relaxed 15 defect structures with PBEsol, and then, with r²SCAN+rVV10, the best at each charge that the defect held. A relaxation stops, often at its first step in the second functional, once it is predicted to gain under 4 meV more in the first or 8 meV in the second, and that gain is counted. One that runs out of steps may have up to 50 meV left. The size correction (after Kumagai and Oba) uses a static permittivity of 4.2 to 9.0 by axis."], "caution": "Some of these results are doubtful; see the notes after them.", "values": {"stable_charges": null, "transition_levels": null, "formation_energy_with_fermi_level_at_valence_band_top_eV": null, "formation_energy_with_fermi_level_in_mid_gap_eV": null}, "structure": {"cell": {"a": 4.106, "b": 9.303, "c": 10.614, "alpha": 108.6, "beta": 94.8, "gamma": 91.84}, "sites": [["Pb", "1a", 0, 0, 0], ["C", "2i", 0.0389, 0.4074, 0.8062], ["C", "2i", 0.0929, 0.3061, 0.876], ["C", "2i", 0.1729, 0.6383, 0.3114], ["C", "2i", 0.2418, 0.5304, 0.3823], ["C", "2i", 0.2452, 0.8805, 0.2795], ["C", "2i", 0.3155, 0.7867, 0.3551], ["N", "2i", 0.0463, 0.8351, 0.1653], ["N", "2i", 0.4851, 0.5581, 0.4728], ["H", "2i", 0.088, 0.425, 0.3542], ["H", "2i", 0.1579, 0.5209, 0.8421], ["H", "2i", 0.2541, 0.3376, 0.9684], ["H", "2i", 0.3534, 0.9959, 0.3086], ["H", "2i", 0.4804, 0.8258, 0.446], ["Br", "2i", 0.4489, 0.7902, 0.8299]], "relaxed_in": "r²SCAN+rVV10", "starting_structure": "a measured one from the Crystallography Open Database"}, "ground_state": {"method": "r²SCAN+rVV10", "program": "our DFT code", "energy_above_hull_meV_per_atom": 253, "magnetic_order": "none"}, "notes_on_the_results": {"notes": ["The band edges are HSE06's, by our DFT code, 2.5 eV apart. Aligned by the mean electrostatic potential, HSE06's valence-band top lies 0.35 eV below r²SCAN+rVV10's, and its conduction-band bottom 0.39 eV above r²SCAN+rVV10's, whose gap is 1.76 eV with the supercell's settings. These values leave out spin–orbit coupling, which narrows the ground state's gap by 0.03 eV. Unless it is said below, a deep level stays put while those edges move, so its depth changes by that edge's shift.", "The defect's levels aren't settled, since at a charge of +2 the whole cell rearranged. Started from the same rearrangement, the perfect supercell gains nothing that matters in PBEsol, so the rearrangement is the defect's own, and reaches too far for this cell.", "The study goes on without counting those runs of the defect, so none of the numbers below is settled. That leaves no calculated state at a charge of +2, though one there may be stable. It may lie far lower, so any formation energy below may be far too high, and any charge beyond those that were calculated is a guess. As the Fermi level rises through the gap, the defect's charge goes from 0 to −1, then −2. (0/−1) lies 0.46 eV above the valence-band top and 2.04 eV below the conduction-band bottom. (−1/−2) lies 1.11 eV above the valence-band top and 1.39 eV below the conduction-band bottom. At a charge of 0 and −1 the hole has a wide orbital made of the band's own states, so that hole's energy is counted from the valence-band top, and moves with it from r²SCAN to HSE06. But one of the defect's orbitals is on the border between those that move with their band edge and those that don't, which leaves its acceptor level (between 0.46 and 0.81 eV above the valence-band top) and its level (−1/−2) unsettled.", "At a charge of 0, its 2 nearest N (at first 2.67 Å away) move by under 0.05 Å on average, and its 4 nearest Br (at first 3.00 Å away) move by up to 0.3 Å outwards and 0.8 Å inwards. At a charge of −1, with one unpaired electron and 78% of the atoms' spin on one Pb and four Br, its 2 nearest N (at first 2.67 Å away) move by under 0.05 Å on average, and its 4 nearest Br (at first 3.00 Å away) move by up to 0.1 Å outwards and 0.2 Å inwards. At a charge of −2, its 2 nearest N (at first 2.67 Å away) move by under 0.05 Å on average, and its 4 nearest Br (at first 3.00 Å away) move about 0.05 Å outwards.", "Formation energy, not settled: 4.27 eV with the Fermi level in mid-gap (5.19 eV at the valence-band top and 1.77 eV at the conduction-band bottom), with a chemical potential, counted from the element at 0 K, of 0.00 eV for Pb, in equilibrium with elemental C, elemental Pb and solid C₃H₆N₆. By these energies the crystal can't form from Br₂, H₂ and N₂ at 1000 K and 1 bar (−1.08 eV for Br, −0.71 eV for H and −1.03 eV for N), so, of the growths that its competing phases allow, the one that needs the least of those gases is taken, whether or not it is the best. These energies put the crystal 253 meV per atom above its competing phases of other formulas, so it is taken as level with them, which narrows the chemical potentials' range or fixes them.", "At a charge of −1 the defect can capture an electron from the conduction-band bottom, which frees 1.39 eV. Its luminescence isn't settled, since its level (−1/−2) turns on whether one of its orbitals moves with a band edge, which is in doubt, so these numbers are only for information. The atoms then move, by 3.7 amu^½ Å in mass-weighted distance, and give 0.59 eV to phonons, so the emission peaks at 0.80 eV. Of that relaxation, 0.21 eV is the correction for the cell's size, mostly for the ions' polarisation beyond it. The motion and its forces are only those within the cell. By the forces that set off that motion, the phonons' mean energy is 40 meV, and so the Huang–Rhys factor is 15. That makes the band 0.36 eV wide at half its height in the cold, and 0.45 eV at 300 K. The two states' parabolas cross 0.27 eV up, which is the classical barrier to capture without light. Any error in HSE06's gap passes into these energies.", "At a charge of +2 at least one starting structure didn't settle, or rearranged the whole cell, and is left out.", "The remaining notes are on the crystal's structure and ground state.", "Spin–orbit coupling narrows the gap in r²SCAN+rVV10 little, if at all. In our tests on such compounds of Pb, Bi or Po, that gap was typically 20 to 30% narrower than HSE06's, which may itself be too wide."], "on_the_method": {"known_error": "This sort of defect wasn't checked systematically, but donors' levels deeper than 0.1 eV were 0.4 eV from measured ones on average, and anion vacancies' 0.6 eV; formation energies were 0.5 eV off for Schottky and Frenkel pairs, nearly all in halides, and a like calculation of neutral oxygen vacancies was 0.8 eV off."}}, "run_times": {"this_property": ["Our DFT code, r²SCAN single point, 2 runs (29 atoms): 8 s (30 k-points) and 11 s (120 k-points) on 16 vCPUs (AMD EPYC).", "Our DFT code, r²SCAN single point with band energies, 3 runs (29 atoms, 30 k-points): from 6 s (bands at 23 k-points) to 15 s (bands at 15 k-points) on 16 vCPUs, summing to 33 s.", "Our DFT code, HSE06 single point with band energies (29 atoms, 30 k-points, bands at 3 k-points): 6.4 min on 16 vCPUs (Intel Xeon).", "Our DFT code, r²SCAN single point with band energies (29 atoms, 63 k-points, bands at 4 k-points): 8 s on 16 vCPUs (AMD EPYC).", "Our DFT code, r²SCAN DFPT Γ-point phonons, permittivity and Born charges with their ground state (29 atoms, 48 k-points, further k-points of its own for the field's response): 1.9 min on 16 vCPUs (Intel Xeon).", "pydefect, finite-size charge corrections, 16 runs: 2 to 4 s each on 4 vCPUs (AMD EPYC), summing to 45 s.", "Its runs, timed or not, include those on the perfect crystal, and any on an element, but not those behind its hull of competing phases."]}}